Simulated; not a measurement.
{"formula": "YScIn", "space_group": "P6_3/mmc", "property": "plasma frequency and Fermi velocity", "method": {"name": "r²SCAN", "program": "The DFT code and BoltzTraP2 26.3.1", "known_error": "In our tests on 28 metals, its plasma frequencies missed the measured ones by 13% in the median and were mostly too high, most of all in the magnets Fe and FeSn, at 1.7 and 2.6 times the measured."}, "notes": ["BoltzTraP2 interpolated the bands from 715 irreducible k-points. The sums over the Fermi surface are at 300 K, without spin–orbit coupling. The plasma frequency is Drude's, unscreened. All electrons are taken to have one mean free path λ, which isn't calculated. Correlations that make electrons heavier are left out.", "These are the figures of the magnetic order that is given, and can change much with that order."], "caution": "The crystal's structure or ground state is in some doubt; see the notes after the results.", "values": {"plasma_frequency_eV": 2.77, "rms_fermi_velocity_1e5_m_per_s": 2.81, "resistivity_times_mean_free_path_1e-16_ohm_m2": 19.9, "lowest_plasma_frequency_eV": 2.59, "highest_plasma_frequency_eV": 3.11, "resistivity_times_mean_free_path_along_best_axis_1e-16_ohm_m2": 16.6, "resistivity_times_mean_free_path_along_worst_axis_1e-16_ohm_m2": 22.0, "spin_polarisation_of_current_percent": 42}, "structure": {"cell": {"a": 5.158, "c": 6.71}, "sites": [["Y", "2a", 0, 0, 0], ["Sc", "2c", "1/3", "2/3", 0.25], ["In", "2d", "1/3", "2/3", 0.75]], "relaxed_in": "r²SCAN", "starting_structure": "a calculated one from the Alexandria database"}, "ground_state": {"method": "r²SCAN", "program": "dft", "energy_above_hull_meV_per_atom": 18, "magnetic_order": "ferromagnetic"}, "notes_on_the_results": {"notes": ["The plasma frequency is 2.59 eV in the ab plane and 3.11 along c, with a root mean square of 2.77.", "The resistivity times λ is 22.0 × 10⁻¹⁶ Ω m² in the ab plane and 16.6 along c, with a harmonic mean of 19.9.", "The mean plasma frequency is 2.33 eV for the majority spin and 1.50 eV for the minority spin, which add in squares. In these sums the two spins have 0.83 and 0.13 states per eV and atom, with root-mean-square velocities of 2.54 and 4.15 × 10⁵ m/s. With one relaxation time, the current's spin polarisation is 42%, in favour of the majority spin.", "The remaining notes are on the crystal's structure and ground state.", "DFT often gives a metal weak moments that the real one lacks, so this one's may not be real."]}, "run_times": {"this_property": ["r²SCAN single point with band energies (6 atoms, 800 k-points, bands at 48 k-points, spin-polarised): 31 s on 4 vCPUs (AMD EPYC).", "r²SCAN single point with band energies (6 atoms, 800 k-points, bands at 126 k-points, spin-polarised): 15 s on 16 vCPUs (AMD EPYC).", "BoltzTraP2, band interpolation and Boltzmann transport, 4 runs (6 atoms, 12 bands): from 3 s (48 irreducible k-points) to 10 s (715 irreducible k-points) on 4 vCPUs, summing to 23 s.", "r²SCAN single point with band energies, 5 runs (6 atoms, 800 k-points, spin-polarised): from 16 s (bands at 296 k-points) to 20 s (bands at 320 k-points) on 16 vCPUs (AMD EPYC), summing to 90 s.", "Together these used 32 vCPU-minutes."]}}